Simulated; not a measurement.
{"formula": "Ag2Mg2F7", "space_group": "Fd-3m", "property": "magnetocrystalline anisotropy and orbital moments", "method": {"name": "r²SCAN with spin–orbit coupling, by second variation with a local stand-in for r²SCAN's exchange–correlation kernel in the spins' response", "program": "dft", "known_error": "On 20 ferromagnetic metals in our tests, given their measured structures and orders, it had the measured easy direction for 15 and the anisotropy constant within a factor of two for 10, but another order can reverse its sign."}, "notes": ["These values belong to the calculated collinear order, which may well not be the real one, and another order would have others.", "The finest k-mesh has 125 points, with 151 empty bands and a smearing of 0.1 eV.", "By its cubic symmetry the crystal has no anisotropy of second order.", "An element's sites are numbered as they come in the structure.", "The remaining notes are on the crystal's structure and ground state.", "Without a U, r²SCAN can turn an insulating oxide or halide with moments into a metal.", "r²SCAN can give a metal moments that are too large, or that the real one lacks, and can choose the wrong order."], "caution": "The crystal's structure or ground state is in some doubt; see the notes after the results.", "values": {"anisotropy_constant_MJ_per_m3": null}, "structure": {"origin_choice": 2, "cell": {"a": 10.264}, "sites": [["Ag", "16c", 0, 0, 0], ["Mg", "16d", 0.5, 0.5, 0.5], ["F", "8a", 0.125, 0.125, 0.125], ["F", "48f", 0.4243, 0.125, 0.125]], "relaxed_in": "r²SCAN", "starting_structure": "a calculated one from the Alexandria database"}, "ground_state": {"method": "r²SCAN", "program": "dft", "energy_above_hull_meV_per_atom": 15, "magnetic_order": "ferromagnetic"}, "notes_on_the_results": {"notes": ["None of the figures below is given as a value, since it is an oxide or a halide that comes out as a metal, which is often false and then spoils the anisotropy.", "Spin–orbit coupling is added to the collinear state by second variation. In r²SCAN the spin moments within atomic spheres are Ag 0.34, F1 0.19 μB. The net spin moment gives μ₀M = 0.09 T.", "Orbital moments within atomic spheres, in second variation, with the spins along a, and positive where parallel to the atom's spin: Ag 0.094; F1 −0.015 μB.", "The remaining notes are on the crystal's structure and ground state.", "The Ag ions lie on a symmetry axis and, by a rough count from the net moment, may have their d level partly filled, and no run started from a Jahn–Teller distortion that alternates from ion to ion. So r²SCAN could have missed a gap that needs such a distortion, or an order of the orbitals or charges.", "The ground state's Fermi level lies about 0.1 eV below a gap of about 3.1 eV, with 2 holes between them for every 22 atoms."]}, "run_times": {"this_property": ["r²SCAN single point with force-theorem magnetic anisotropy (22 atoms, 5×5×5 k-mesh, spin-polarised): 30 s on 16 vCPUs (AMD EPYC)."]}}